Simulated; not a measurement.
{"formula": "Sr2(Se2O5)(SeO3)", "space_group": "P-1", "property": "electric field gradients and quadrupole couplings", "method": {"name": "r²SCAN", "program": "dft", "known_error": "In our tests on 74 crystals, 83 quadrupole couplings of various elements lay typically 10% from the measured ones, and within 25% four times in five, though small ones can be far off."}, "notes": ["The gradients are for atoms at rest. Vzz is the tensor's principal value of largest size. A coupling is the size of eQVzz/h, for the isotope's tabulated quadrupole moment Q (Stone, IAEA, INDC(NDS)-0833, 2021). A site's number counts its element's sites in the structure's order.", "The remaining notes are on the crystal's structure and ground state.", "The gap in r²SCAN is typically 20 to 30% too narrow, by our tests."], "caution": "Some of these results are doubtful; see the notes after them.", "values": {"sites": {"Sr1": {"Vzz_1e21_V_per_m2": -3.52, "asymmetry": 0.8, "isotope": "87Sr", "quadrupole_coupling_size_MHz": 26.0, "highest_NQR_line_MHz": 4.09}, "Sr2": {"Vzz_1e21_V_per_m2": 1.89, "asymmetry": 0.45, "isotope": "87Sr", "quadrupole_coupling_size_MHz": 14.0, "highest_NQR_line_MHz": 2.29}, "Se1": {"Vzz_1e21_V_per_m2": -38.1, "asymmetry": 0.44}, "Se2": {"Vzz_1e21_V_per_m2": -37.2, "asymmetry": 0.6}, "Se3": {"Vzz_1e21_V_per_m2": -35.4, "asymmetry": 0.09}, "O1": {"Vzz_1e21_V_per_m2": 15.4, "asymmetry": 0.64, "Vzz_axis": "at 24° to its shortest bond (to Se)", "isotope": "17O", "quadrupole_coupling_size_MHz": 9.54, "highest_NQR_line_MHz": 2.68}, "O2": {"Vzz_1e21_V_per_m2": 14.4, "asymmetry": 0.16, "Vzz_axis": "towards a neighbouring Se", "isotope": "17O", "quadrupole_coupling_size_MHz": 8.89, "highest_NQR_line_MHz": 2.65}, "O3": {"Vzz_1e21_V_per_m2": 13.4, "asymmetry": 0.12, "Vzz_axis": "towards a neighbouring Se", "isotope": "17O", "quadrupole_coupling_size_MHz": 8.32, "highest_NQR_line_MHz": 2.49}, "O4": {"Vzz_1e21_V_per_m2": 13.5, "asymmetry": 0.14, "Vzz_axis": "towards a neighbouring Se", "isotope": "17O", "quadrupole_coupling_size_MHz": 8.33, "highest_NQR_line_MHz": 2.49}, "O5": {"Vzz_1e21_V_per_m2": 13.3, "asymmetry": 0.3, "Vzz_axis": "towards a neighbouring Se", "isotope": "17O", "quadrupole_coupling_size_MHz": 8.25, "highest_NQR_line_MHz": 2.43}, "O6": {"Vzz_1e21_V_per_m2": 13.9, "asymmetry": 0.14, "Vzz_axis": "towards a neighbouring Se", "isotope": "17O", "quadrupole_coupling_size_MHz": 8.61, "highest_NQR_line_MHz": 2.57}, "O7": {"Vzz_1e21_V_per_m2": 13.8, "asymmetry": 0.19, "Vzz_axis": "towards a neighbouring Se", "isotope": "17O", "quadrupole_coupling_size_MHz": 8.53, "highest_NQR_line_MHz": 2.54}, "O8": {"Vzz_1e21_V_per_m2": 13.5, "asymmetry": 0.08, "Vzz_axis": "towards a neighbouring Se", "isotope": "17O", "quadrupole_coupling_size_MHz": 8.36, "highest_NQR_line_MHz": 2.5}}}, "structure": {"cell": {"a": 5.728, "b": 8.623, "c": 9.164, "alpha": 93.7, "beta": 96.01, "gamma": 99.6}, "sites": [["Sr", "2i", 0.198, 0.329, 0.0341], ["Sr", "2i", 0.26, 0.5448, 0.6506], ["Se", "2i", 0.2006, 0.1726, 0.4141], ["Se", "2i", 0.2916, 0.9415, 0.8188], ["Se", "2i", 0.3341, 0.6853, 0.2425], ["O", "2i", 0.0251, 0.9737, 0.694], ["O", "2i", 0.043, 0.3055, 0.4743], ["O", "2i", 0.0595, 0.5757, 0.1817], ["O", "2i", 0.2004, 0.7576, 0.8633], ["O", "2i", 0.2598, 0.0606, 0.9601], ["O", "2i", 0.3463, 0.259, 0.2833], ["O", "2i", 0.41, 0.6264, 0.4103], ["O", "2i", 0.4939, 0.417, 0.8565]], "relaxed_in": "r²SCAN", "starting_structure": "a guess, made by putting other elements into another crystal's structure, and relaxing or resizing it with learned potentials"}, "ground_state": {"method": "r²SCAN", "program": "dft", "energy_above_hull_meV_per_atom": 3, "magnetic_order": "none"}, "notes_on_the_results": {"notes": ["By Löwdin's projections, O1's p orbital along the axis of Vzz holds 1.34 electrons, and the two across it 1.78 each on average; O2's p orbital along the axis of Vzz holds 1.39 electrons, and the two across it 1.79 each on average; O6's p orbital along the axis of Vzz holds 1.40 electrons, and the two across it 1.78 each on average. These counts move charge from anions to cations, so they compare only between sites with like neighbours, and to about 0.03 electron. In our tests such counts followed large changes of a gradient, but not always those of about 10%.", "Where the asymmetry is near 1, Vzz's sign and axis say little."]}, "run_times": {"this_property": ["r²SCAN single point with electric field gradients (26 atoms, 96 k-points): 21 s on 16 vCPUs (AMD EPYC).", "r²SCAN single point (26 atoms, 96 k-points): 30 s on 16 vCPUs (AMD EPYC).", "Together these used 14 vCPU-minutes."]}}